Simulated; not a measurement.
{"formula": "YAgW2O8", "space_group": "C2/m", "property": "Seebeck coefficient against doping and temperature", "of": {"carriers": "holes"}, "method": {"name": "Boltzmann equation at a constant relaxation time, on HSE06's bands with spin–orbit coupling, as our own script fitted them to its levels and r²SCAN's", "program": "The DFT code and BoltzTraP2 26.3.1", "known_error": "In our only tests with gaps over 1 eV in r²SCAN, on three oxides and TiCoSb, whose gaps reach 2.2 eV, it fell short of all 14 measured coefficients, typically by a third."}, "notes": ["BoltzTraP2 interpolated the bands from 142 k-points that symmetry leaves distinct, and misses further points near the edges by about 1 meV.", "Each mass is that of one parabolic band with as many holes and the same conductivity or Seebeck coefficient.", "While one sign of carrier conducts, the coefficient depends on how the relaxation time changes with energy, and not on its length. The second set of values has scattering in proportion to the density of states, which in doped crystals missed measurements by more, nearly always falling short, and sometimes had the wrong sign.", "The highest power factor is sought among the dopings of 10¹⁷ to 10²¹ per cm³ that give the coefficient the carriers' own sign, and leave the Fermi level within 0.5 eV of the gap.", "Doping only moves the Fermi level in the static crystal's bands, which is crude at 10²¹ per cm³. Phonon drag and polarons are left out, and whether the crystal can be so doped or so heated isn't calculated.", "The remaining notes are on the crystal's structure and ground state.", "r²SCAN puts Cu's and Ag's filled d levels too high, so such a compound's gap is typically 0.8 to 1.5 eV too narrow, and can close."], "caution": "Some of these results are doubtful; see the notes after them.", "structure": {"cell": {"a": 9.884, "b": 10.733, "c": 7.217, "beta": 127.24}, "sites": [["Ag", "4i", 0.1841, 0, 0.5166], ["Y", "4g", 0, 0.1941, 0], ["W", "4h", 0, 0.3334, 0.5], ["W", "4i", 0.2933, 0, 0.0301], ["O", "4i", 0.0596, 0, 0.8672], ["O", "4i", 0.4782, 0, 0.662], ["O", "8j", 0.0485, 0.2337, 0.3524], ["O", "8j", 0.1713, 0.3705, 0.0891], ["O", "8j", 0.2254, 0.3754, 0.7538]], "relaxed_in": "r²SCAN", "starting_structure": "a calculated one from the Materials Cloud three-dimensional crystals database, as copied in the data set Massive Atomic Diversity"}, "values": {"net_doping_per_cm3": [1e+18, 1e+19, 1e+20, 1e+21], "seebeck_coefficient_microvolt_per_K": {"300 K": [680, 481, 284, 94], "600 K": [734, 536, 338, 138], "900 K": [766, 568, 369, 169]}, "seebeck_coefficient_with_scattering_by_density_of_states_microvolt_per_K": {"300 K": [633, 435, 242, 68], "600 K": [704, 506, 308, 111], "900 K": [740, 541, 342, 143]}, "seebeck_coefficient_by_axis_microvolt_per_K": {"best conducting": {"300 K": [682, 484, 287, 97], "600 K": [736, 537, 339, 138], "900 K": [764, 566, 367, 166]}, "second": {"300 K": [675, 477, 279, 79], "600 K": [728, 530, 332, 134], "900 K": [769, 570, 372, 176]}, "third": {"300 K": [627, 429, 233, 57], "600 K": [730, 532, 336, 166], "900 K": [810, 612, 416, 234]}}, "conductivity_over_relaxation_time_1e18_per_ohm_m_s": {"300 K": [0.0095, 0.095, 0.94, 7.9], "600 K": [0.0066, 0.066, 0.65, 5.5], "900 K": [0.0045, 0.045, 0.44, 3.8]}, "conductivity_over_relaxation_time_by_axis_1e18_per_ohm_m_s": {"best conducting": {"300 K": [0.023, 0.23, 2.3, 20], "600 K": [0.016, 0.16, 1.6, 14], "900 K": [0.011, 0.11, 1.1, 9.5]}, "second": {"300 K": [0.0046, 0.046, 0.46, 3.7], "600 K": [0.0031, 0.03, 0.3, 2.4], "900 K": [0.0021, 0.02, 0.2, 1.7]}, "third": {"300 K": [0.0007, 0.0069, 0.064, 0.34], "600 K": [0.00037, 0.0037, 0.035, 0.27], "900 K": [0.00028, 0.0027, 0.027, 0.24]}}, "fermi_level_below_the_valence_band_top_eV": {"300 K": [-0.14, -0.08, -0.02, 0.06], "600 K": [-0.35, -0.23, -0.11, 0.03], "900 K": [-0.57, -0.39, -0.21, -0.02]}, "conductivity_mass_in_electron_masses": {"300 K": [3.0, 3.0, 3.0, 3.6], "600 K": [4.3, 4.3, 4.3, 5.1], "900 K": [6.3, 6.3, 6.4, 7.4]}, "seebeck_mass_in_electron_masses": {"300 K": [4.2, 4.2, 4.2, 3.3], "600 K": [3.2, 3.2, 3.2, 2.7], "900 K": [2.7, 2.7, 2.7, 2.4]}, "highest_power_factor_over_relaxation_time_1e10_W_per_m_K2_s": {"300 K": 10, "600 K": 12, "900 K": 11}, "doping_at_that_power_factor_per_cm3": {"300 K": 4e+20, "600 K": 5e+20, "900 K": 7e+20}, "seebeck_coefficient_at_that_power_factor_microvolt_per_K": {"300 K": 175, "600 K": 192, "900 K": 199}, "gap_of_these_bands_eV": 4.44}, "ground_state": {"method": "r²SCAN", "program": "dft", "energy_above_hull_meV_per_atom": 0, "magnetic_order": "none"}, "notes_on_the_results": {"notes": ["The bands are r²SCAN's, corrected by a fit to HSE06's own levels at 38 k-points. Near the edges the fit misses a point that is left out of it by about 4 meV, on average.", "The bands have a gap of 4.44 eV, against a gap of 3.23 eV in r²SCAN with spin–orbit coupling.", "Within 0.3 eV of their top, the valence bands have maxima at Γ (one valley) and at a point near k = (0.63, 0, −0.6) (2 valleys, 0.19 eV lower). Here k is in the reciprocal axes of the conventional cell. Valleys with a barrier of under 15 meV between them count as one.", "The values without an axis are for grains of all orientations side by side. In so low a symmetry the axes are the conductivity's principal ones, which are found anew at each doping and temperature. It can conduct under 5% as well along the third as it does at best, so the coefficient there is of little use.", "The remaining notes are on the crystal's structure and ground state.", "Learned potentials relaxed some other structures of this formula and put them higher, and DFT didn't calculate them, so one may still be lower."]}, "run_times": {"this_property": ["r²SCAN+SOC single point with band energies, 6 runs (24 atoms, 36 k-points): from 19 s (bands at 4 k-points) to 80 s (bands at 55 k-points) on 16 vCPUs (AMD EPYC), summing to 4.4 min.", "Gaussian-process model of a hybrid's correction to the bands, 3 runs: 2 to 3 s each on 4 vCPUs (AMD EPYC), summing to 7 s.", "HSE06+SOC single point with band energies, 5 runs (24 atoms, 16 k-points, bands at 6 k-points, light settings): 81 to 91 s each on 32 vCPUs (AMD EPYC), summing to 7.3 min.", "BoltzTraP2, band interpolation and Boltzmann transport (24 atoms, 22 bands, 142 irreducible k-points): 7 s on 4 vCPUs (AMD EPYC).", "BoltzTraP2, band interpolation and search for valleys (24 atoms, 22 bands, 142 irreducible k-points): 4 s on 4 vCPUs (AMD EPYC).", "Together these used 5.1 vCPU-hours."]}}